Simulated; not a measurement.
{"formula": "ErMnGe", "space_group": "Pnma", "property": "orbital make-up of the electronic states", "method": {"name": "r²SCAN, with Löwdin's projections of the states", "program": "our DFT code", "known_error": "In our tests on 61 crystals, our DFT code and VASP agreed within 0.05 eV on a centre and 1 point on a share nine times in ten, but another choice of orbitals often changes a share by 10 to 60% of itself, and typically moves a centre by 0.1 eV, or by 0.3 for an early metal's d and 0.7 for a metal's p."}, "notes": ["Our DFT code projects the states on free atoms' orbitals, made orthogonal by Löwdin's method, and our own script averages over energy, so counts and shares are approximate.", "A shell's centre is the mean energy of the middle 80% of its filled states, over all its element's atoms, and its marks are the means around their 10% and 90% points. Its count includes its share of the bonds, so a formally empty shell has one too.", "Energies are from the Fermi level, and states are counted down to −12 eV, or −17 for Er 5d, Ge 4s and Ge 4p. A shell may have gaps between its marks, so its centre is a mean and needn't be a level. Weight in a distant band can pull a mark far out, and the centre too.", "Densities of states are of both spins, and are converged to about 5%, except beside narrow peaks and in dips. Those at the Fermi level are averaged over about 0.1 eV, so beside a steep edge they take in its tail.", "The rest of the states lies in shells that aren't named, such as most elements' outer s, or in no orbital, as between the atoms. Most metals' empty p shells aren't projected on, so their neighbours' counts and shares take in part of that weight.", "The d shell of Er is wide enough to take in part of the neighbours' states, so its weight in the filled states and at the Fermi level can be too high.", "The remaining notes are on the crystal's structure and ground state.", "Er is calculated as trivalent, with its 4f electrons held in the core, so their moment and levels are left out. Its PAW file is pslibrary's, regenerated with an added f projector that was set by agreement with VASP.", "A non-collinear magnetic order, of which none was calculated, may be lower.", "r²SCAN can give a metal moments that are too large, or that the real one lacks, and can choose the wrong order.", "r²SCAN's large moments on Mn made several metals' volumes over 5% too large in our tests."], "values": {"filled_shells": {"Er 5d": {"electrons_per_atom": 2.2, "centre_eV": -2.36, "lower_mark_eV": -7.2, "upper_mark_eV": -0.2}, "Mn 3d": {"electrons_per_atom": 5.5, "centre_eV": -3.12, "lower_mark_eV": -4.2, "upper_mark_eV": -1.1}, "Ge 4s": {"electrons_per_atom": 1.4, "centre_eV": -9.07, "lower_mark_eV": -9.8, "upper_mark_eV": -6.1}, "Ge 4p": {"electrons_per_atom": 3.4, "centre_eV": -2.81, "lower_mark_eV": -4.8, "upper_mark_eV": -1.2}}, "states_at_the_fermi_level_per_eV_per_atom": 0.77, "mean_states_per_eV_per_atom_in_ranges_from_the_fermi_level": {"−1.5 to 0 eV": 0.52, "−0.3 to 0 eV": 0.76, "0 to 0.3 eV": 0.56, "0 to 1.5 eV": 0.67}, "shares_at_the_fermi_level_percent": {"Er 5d": 44, "Mn 3d": 37, "Ge 4p": 7, "Ge 4s": 1, "the rest": 11}, "states_at_the_fermi_level_per_eV_per_atom_of_its_element": {"Er 5d": 1.03, "Mn 3d": 0.86, "Ge 4s": 0.012, "Ge 4p": 0.17}}, "structure": {"cell": {"a": 6.961, "b": 4.101, "c": 8.107}, "sites": [["Er", "4c", 0.0249, 0.25, 0.1814], ["Mn", "4c", 0.1418, 0.25, 0.5621], ["Ge", "4c", 0.2709, 0.25, 0.8802]], "relaxed_in": "r²SCAN", "starting_structure": "a measured one from the Crystallography Open Database"}, "ground_state": {"method": "r²SCAN", "program": "our DFT code", "energy_above_hull_meV_per_atom": 0, "magnetic_order_without_4f_moments": "antiferromagnetic"}, "notes_on_the_results": {"notes": ["Within 1.5 eV of the Fermi level the density of states, per eV and atom and averaged over about 0.1 eV, is highest (1.13) at +1.00 eV. It stays above half of that from +0.83 to +1.43 eV. Within 1.5 eV of the Fermi level it is lowest (0.26) at −0.60 eV."]}, "run_times": {"this_property": ["Our DFT code, r²SCAN single point with density of states (12 atoms, 225 k-points, 1,280-point k-mesh for the density of states, spin-polarised): 5.6 min on 16 vCPUs (AMD EPYC)."]}}